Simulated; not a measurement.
{"formula": "Cs2CdCl4", "space_group": "I4/mmm", "property": "large polarons", "method": {"name": "r²SCAN+rVV10, by Fröhlich's model and Feynman's solution of it, from the band masses, the Born charges and the vibrations at Γ, with the response to a field in r²SCAN", "program": "dft", "known_error": "In our tests on six simple semiconductors and halides, the electrons' coupling lay within 20% of the value that follows from measurements in five (listed by Devreese, arXiv:cond-mat/0004497) and was half of it in CuCl (whose measured phonon we took from memory), and holes, edges of d or f bands and compounds of Pb, Bi or Po weren't tested."}, "notes": ["Masses are in electron masses, at the polar phonons' energy from each band edge, and α is the Fröhlich coupling. The model leaves out short-range forces, which can trap a carrier whatever its α.", "Here k is in the reciprocal vectors of the cell that is given.", "The remaining notes are on the crystal's structure and ground state.", "The gap of a halide in r²SCAN+rVV10 is typically 25 to 35% too narrow, by our tests."], "caution": "Some of these results are doubtful; see the notes after them.", "structure": {"cell": {"a": 5.232, "c": 16.853}, "sites": [["Cs", "4e", 0, 0, 0.358], ["Cd", "2a", 0, 0, 0], ["Cl", "4c", 0, 0.5, 0], ["Cl", "4e", 0, 0, 0.1545]], "relaxed_in": "r²SCAN+rVV10", "starting_structure": "a measured one from the Crystallography Open Database"}, "values": {"electron_frohlich_coupling": 3.84, "electron_polaron_binding_meV": 86, "electron_polaron_mass_m_e": 1.3, "hole_frohlich_coupling": 5.41, "hole_polaron_binding_meV": 125, "hole_polaron_mass_m_e": null, "mean_longitudinal_polar_phonon_meV": 21}, "ground_state": {"method": "r²SCAN+rVV10", "program": "dft", "energy_above_hull_meV_per_atom": 0, "magnetic_order": "none"}, "notes_on_the_results": {"notes": ["ε∞ is 2.78 and ε₀ is 6.81, and 1/ε∞ − 1/ε₀, as a mean over directions, is 0.211. The longitudinal polar modes that screen most lie between 15 and 33 meV.", "Electrons, at Γ: the conductivity mass is 0.50, and α uses ⟨√m⟩² = 0.51. Summed over the polar modes, α is 3.84, and with a mean phonon of 21 meV the length √(ħ/2mω) is 18.8 Å. The polaron is bound by 85.9 meV, and its mass is 1.3.", "Holes, at the zone-boundary point k = (0.5, 0.5, 0.5): the conductivity mass is 0.89, and α uses ⟨√m⟩² = 1.1. Summed over the polar modes, α is 5.41, and with a mean phonon of 21 meV the length √(ħ/2mω) is 13.0 Å. The polaron is bound by 125 meV, and its mass is 21. With the band's anisotropy, the coupling is taken to add to the polaron's mass as α = 7.62 would in a round band. By direction and band, the masses run from about 0.52 to 5.9 or more, so one mass stands for them only roughly. The polaron's mass counts as no value, since at so strong a coupling it rises steeply with any error in α, and the carrier may trap itself.", "The remaining notes are on the crystal's structure and ground state.", "Learned potentials relaxed some other structures of this formula and put them higher, and DFT didn't calculate them, so one may still be lower."]}, "run_times": {"this_property": ["r²SCAN+rVV10 finite-difference Γ-point phonons with their ground state (7 atoms, 36 k-points): 15 s on 16 vCPUs (AMD EPYC).", "r²SCAN DFPT permittivity and Born charges with their ground state (7 atoms, 36 k-points, further k-points of its own for the field's response): 17 s on 4 vCPUs (AMD EPYC).", "r²SCAN+rVV10 single point with band energies, 5 runs (7 atoms, 36 k-points): from 7 s (bands at 10 k-points) to 12 s (bands at 49 k-points) on 4 vCPUs (AMD EPYC), summing to 48 s.", "Together these used 8.3 vCPU-minutes."]}}